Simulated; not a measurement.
{"film": "amorphous Ge₂As₃Se₅", "guest": "Ni", "charge": "+1", "method": "Plane-wave PAW DFT in our DFT code, at Γ, in fixed periodic cells with one added atom of the guest. Many starts were proposed by a learned potential, and r²SCAN found every structure here, with a cutoff of 330 eV, coarse grids and a held total spin. Energies are single points at those structures, with a free spin and the program's search for lower electronic states, in r²SCAN, r²SCAN+rVV10 and PBEsol at 570 eV, and in HSE06 and DD-PBE0 at 510 eV. (The cutoffs are smooth, and the program's warnings quote their upper ends, 10% higher.) Another method may prefer another site, spin or path than r²SCAN's. DD-PBE0 is PBE0 with 1/ε∞ of exact exchange, here 0.14. A full shell with a wide gap was tested for a magnetic state only in r²SCAN. There is no spin–orbit coupling, and no thermal or zero-point term. A cell's highest filled and lowest empty Kohn–Sham levels are given where they lie at the guest, shifted for its images, which can put them outside the gap.", "cells": "The film is modelled by 6 periodic cells, with no surface, which were chosen from 10 for a low energy and a wide gap. First a learned NEP potential quenched them from the melt at a median rate of about 0.5 K/ps under 0.3 GPa, and the learned PET-MAD-S 1.6 annealed those. r²SCAN, in an earlier build of our DFT code, then aged each by keeping whichever of over 100 local disturbances lowered it, and r²SCAN+rVV10 relaxed it to zero stress. This record uses 2 of them.", "check_against_measurements": "This film and charge haven't been checked. In the method's main check, which it missed, singly charged ions' barriers in SiO₂ and As₂Se₃ were about a quarter too low. Six looser comparisons were from 56% too low to 31% too high, and four disputed or doubtful measurements were missed by factors of 2 to 9.", "known_errors": "Cells' barriers scatter by a median 21% of their mean. A missed chain leaves a barrier too high, and a missed site too low. Searched twice as hard from another seed, 11 barriers under 2.8 eV moved by a mean of 7% (37% at worst). Higher ones are usually too high: 11 moved by a mean of 12% (39% at worst), mostly downwards. The RPA, at r²SCAN's structures, differed from 113 full shells' barriers by a mean of 4%, and VASP's r²SCAN from 14 barriers by 1%. In cells four times as large, 9 barriers at charge +1 moved by a mean of 1.4%, and 3 other saddles weren't found again. Real films have rarer and deeper traps, and other defects, than a few small cells do.", "film_alone": {"atoms_in_a_cell": {"As": 30, "Ge": 20, "Se": 50}, "density_g_per_cm3": 4.48, "r²SCAN_permittivity_at_Γ_as_a_median_of_three_cells": {"static": 9.21, "optical": 6.99}, "gap_at_Γ_eV": {"r²SCAN": 1.32, "r²SCAN+rVV10": 1.31, "PBEsol": 1.06, "HSE06": 1.78, "DD-PBE0": 1.85}, "flaws_summed_over_these_cells": {"As with 4 bonds": 1, "Ge with 3 bonds": 2, "Ge with 2 bonds": 2, "Se with 3 bonds": 3, "Se with 1 bonds": 2}}, "definitions": "A cell's barrier is the highest top on the lowest chain of hops found that takes the guest from its lowest site to a site at least 10 Å away, and counts from the lowest site. The search, in r²SCAN, pulled the guest from the low sites in many directions, ran elastic bands between some of them, converged the saddles that mattered, and relaxed to both sides of each. The other methods were run only at the first site and r²SCAN's one or two highest tops, so they can miss their own highest. It's that atom's own barrier, with no field and no other defect. The charge is the whole cell's, and the barrier has no correction for its images. The film's strain energy is that of its atoms as they stand, with the guest taken away, over the untouched film. Its lasting change compares the last site with the first, each emptied and relaxed. Two of the film's atoms count as bonded up to 0.33 Å over their covalent radii's sum, unless both are Si, Ge, B or P and they share two or more N, O or C neighbours. A bond is listed as broken or made only if their distance also changes by over 0.5 Å, and a metal's contacts with metals, Si or Ge aren't listed.", "this_charge's_mean_energy_over_the_stablest_at_mid-gap_eV": {"r²SCAN": 0.27, "HSE06": 0.04}, "mean_barrier_eV": {"r²SCAN": 1.13, "r²SCAN+rVV10": 1.12, "PBEsol": 1.11, "HSE06": 1.18, "DD-PBE0": 1.11}, "methods_spread_percent_of_r²SCAN's": 6, "methods_agree_on_the_cells'_order": true, "rates": {"about": "log₁₀ of the rate a second of such a move, from each method's mean barrier, with an assumed prefactor of 10¹³ a second, no field, and the film and the charge unchanged. An error of 0.2 eV is 1.5 powers of ten at 400 °C.", "100 °C": {"r²SCAN": -2.3, "r²SCAN+rVV10": -2.1, "PBEsol": -2.0, "HSE06": -2.9, "DD-PBE0": -2.0, "r²SCAN's_slowest_and_fastest_cells": [-5.6, 1.0]}, "400 °C": {"r²SCAN": 4.5, "r²SCAN+rVV10": 4.6, "PBEsol": 4.7, "HSE06": 4.2, "DD-PBE0": 4.7, "r²SCAN's_slowest_and_fastest_cells": [2.7, 6.4]}}, "by_cell": {"cell 1": {"search": "121 pulls and 11 bands met 86 sites and 13 converged saddles, in 7,756 force calls, of which the last 4,270 gained little or nothing.", "barrier_eV": {"r²SCAN": 0.89, "r²SCAN+rVV10": 0.88, "PBEsol": 0.98, "HSE06": 0.52, "DD-PBE0": 0.67}, "r²SCAN": {"lowest_site": {"film's_bonds_changed": {"broken": {"As–Se": 1}}, "neighbours_Å": "Se 2.29, Se 2.32, As 2.34, Se 2.44", "guest's_Bader_charge_e": 0.4, "cell's_moment_μB": 1.0, "guest's_Hirshfeld_moment_μB": 0.78, "lowest_empty_level": {"over_the_film's_valence_edge_eV": 0.56, "share_on_the_guest": 0.49}, "film's_strain_energy_eV": 1.08, "atoms_within_3.6_Å_of_the_guest_xyz": "Se 1.24 -1.91 -0.28; Se -0.40 2.23 -0.49; As -1.68 -0.88 -1.37; Se -0.35 -0.31 2.40; Ge 0.29 -2.56 1.76; As 1.81 2.59 0.14; As 3.08 0.96 -1.28; As 2.04 0.12 2.89"}, "highest_top": {"distance_from_the_lowest_site_Å": 9.1, "film's_bonds_changed_since_then": {"made": {"As–Se": 1}}, "neighbours_Å": "Se 2.32, As 2.35, Se 2.42", "guest's_Bader_charge_e": 0.42, "cell's_moment_μB": 1.0, "guest's_Hirshfeld_moment_μB": 0.82, "highest_filled_level": {"over_the_film's_valence_edge_eV": -0.02, "share_on_the_guest": 0.75}, "lowest_empty_level": {"over_the_film's_valence_edge_eV": 0.86, "share_on_the_guest": 0.49}, "film's_strain_energy_eV": 0.3, "atoms_within_3.6_Å_of_the_guest_xyz": "Se 2.09 -0.43 0.91; As -0.93 1.53 1.52; Se -0.07 -1.48 -1.90; As -3.21 -0.96 -0.92"}, "hops": [{"top_eV": 0.56, "neighbours_at_the_top_Å": "Se 2.33, As 2.38, Se 2.39, Se 2.81", "next_site_eV": 0.27, "neighbours_there_Å": "Se 2.39, Se 2.40, Se 2.40, Se 2.47", "guest_moves_Å": 2.7, "film's_largest_move_Å": 0.5, "lesser_sites_passed": 1}, {"top_eV": 0.45, "neighbours_at_the_top_Å": "Se 2.36, Ge 2.37, Se 2.38, Se 3.00", "next_site_eV": 0.31, "neighbours_there_Å": "Ge 2.38, Se 2.39, Se 2.43, Se 2.53, Ge 2.59", "guest_moves_Å": 2.0, "film's_largest_move_Å": 0.6, "lesser_sites_passed": 1}, {"top_eV": 0.55, "neighbours_at_the_top_Å": "Ge 2.32, Se 2.39, Se 2.40, Se 2.61, Ge 2.96", "next_site_eV": 0.18, "neighbours_there_Å": "Ge 2.31, Se 2.37, Se 2.42, Se 2.44, Se 2.81, Ge 2.93", "guest_moves_Å": 1.5, "film's_largest_move_Å": 0.7}, {"top_eV": 0.76, "top_is": "a site with next to no barrier beside it", "neighbours_at_the_top_Å": "Se 2.36, Se 2.37, Se 2.40, Se 2.55, Ge 2.98", "next_site_eV": 0.46, "neighbours_there_Å": "Se 2.25, Se 2.29, Se 2.35", "guest_moves_Å": 2.5, "film's_largest_move_Å": 0.6, "lesser_sites_passed": 1}, {"top_eV": 0.89, "neighbours_at_the_top_Å": "Se 2.32, As 2.35, Se 2.42", "next_site_eV": 0.27, "neighbours_there_Å": "As 2.31, Se 2.34, As 2.38, Se 2.39, Se 2.43", "guest_moves_Å": 4.1, "film's_largest_move_Å": 0.9, "lesser_sites_passed": 3}], "film's_bonds_changed_at_the_end": {"made": {"As–Se": 1}}, "lasting_change_in_the_film_eV": 0.0}}, "cell 2": {"search": "93 pulls and 9 bands met 100 sites and 9 converged saddles, in 6,484 force calls, of which the last 4,463 gained little or nothing.", "barrier_eV": {"r²SCAN": 1.38, "r²SCAN+rVV10": 1.37, "PBEsol": 1.24, "HSE06": 1.85, "DD-PBE0": 1.54}, "r²SCAN": {"lowest_site": {"film's_bonds_changed": "none", "neighbours_Å": "As 2.36, Se 2.40, Se 2.43, Se 2.51, Se 2.52, Ge 2.88", "guest's_Bader_charge_e": 0.42, "cell's_moment_μB": 1.0, "guest's_Hirshfeld_moment_μB": 0.79, "highest_filled_level": {"over_the_film's_valence_edge_eV": -0.05, "share_on_the_guest": 0.4}, "film's_strain_energy_eV": 0.32, "atoms_within_3.6_Å_of_the_guest_xyz": "As -1.41 -0.61 -1.79; Se -0.56 2.18 0.84; Se 1.24 -2.09 -0.06; Se 1.53 1.17 -1.61; Se -1.47 -1.31 1.58; Ge 1.56 1.38 1.99"}, "highest_top": {"distance_from_the_lowest_site_Å": 5.5, "film's_bonds_changed_since_then": {"broken": {"Ge–Se": 1}}, "neighbours_Å": "As 2.25, Se 2.27, Ge 2.33, Se 2.59, As 2.76, Se 2.87", "guest's_Bader_charge_e": 0.29, "cell's_moment_μB": 1.0, "guest's_Hirshfeld_moment_μB": 0.5, "lowest_empty_level": {"over_the_film's_valence_edge_eV": -0.06, "share_on_the_guest": 0.34}, "film's_strain_energy_eV": 1.56, "atoms_within_3.6_Å_of_the_guest_xyz": "As 2.05 0.41 -0.83; Se -1.69 -1.24 0.87; Ge 0.44 0.68 2.18; Se -0.66 -0.48 -2.46; As 1.58 -2.25 0.21; Se -2.60 0.94 0.79"}, "hops": [{"top_eV": 0.89, "neighbours_at_the_top_Å": "As 2.28, Se 2.30, Se 2.33, Se 2.96", "next_site_eV": 0.5, "neighbours_there_Å": "As 2.35, Se 2.36, Se 2.37, As 2.37, As 2.38, Se 2.41", "guest_moves_Å": 2.8, "film's_largest_move_Å": 0.7, "lesser_sites_passed": 1}, {"top_eV": 1.17, "neighbours_at_the_top_Å": "As 2.23, As 2.29, Se 2.33, Se 2.40", "next_site_eV": 0.95, "neighbours_there_Å": "As 2.24, As 2.31, Se 2.31, Ge 2.35, Se 2.65", "guest_moves_Å": 2.5, "film's_largest_move_Å": 0.5, "lesser_sites_passed": 2}, {"top_eV": 1.38, "neighbours_at_the_top_Å": "As 2.25, Se 2.27, Ge 2.33, Se 2.59, As 2.76, Se 2.87", "next_site_eV": 1.01, "neighbours_there_Å": "Ge 2.25, Se 2.38, As 2.42, Se 2.42, Se 2.47", "guest_moves_Å": 1.6, "film's_largest_move_Å": 0.8, "lesser_sites_passed": 1}, {"top_eV": 1.33, "neighbours_at_the_top_Å": "Ge 2.29, Se 2.35, Se 2.35, Se 2.45", "next_site_eV": 0.72, "neighbours_there_Å": "As 2.32, Se 2.35, Se 2.50, Se 2.69, Se 2.92", "guest_moves_Å": 2.8, "film's_largest_move_Å": 0.8, "lesser_sites_passed": 1}, {"top_eV": 1.07, "top_is": "the highest point of a pull or a band, as no saddle converged", "neighbours_at_the_top_Å": "Se 2.35, Se 2.41, As 2.43, Se 2.48", "next_site_eV": 0.83, "neighbours_there_Å": "Se 2.37, Se 2.38, Se 2.41, Se 2.48", "guest_moves_Å": 2.9, "film's_largest_move_Å": 0.6}], "film's_bonds_changed_at_the_end": "none", "lasting_change_in_the_film_eV": 0.0}}}, "doubts": ["Some of these results are doubtful; see the notes after them."], "notes_on_the_results": {"doubts": ["At the lowest site in cell 1, the guest binds to or undoes a flaw of the cell's own (Ge with 2 bonds, Se with 1 bonds), which may hold some of the charge, and may be rarer in a real film.", "At the highest top in cell 2, the program questions the state or energy in HSE06 and DD-PBE0 (changed_orbitals).", "At the lowest site in cell 2, the guest binds to or undoes a flaw of the cell's own (Ge with 3 bonds, Se with 3 bonds), which may hold some of the charge, and may be rarer in a real film."]}, "run_times": ["further relaxations at one charge, in r²SCAN at the searches' cutoff, in our DFT code, 2 runs (101 atoms): 257 to 364 s each on one H100.", "a stretch of the search for hops, in r²SCAN at the searches' cutoff, in our DFT code, 2 runs (101 atoms): 1,669 to 2,138 s each on one H100.", "bands that could complete a lower chain, in r²SCAN at the searches' cutoff, in our DFT code, 2 runs (101 atoms): 140 to 162 s each on one H100.", "single points in r²SCAN, with the search for lower states, in our DFT code, 6 runs (100 to 101 atoms): 500 to 2,308 s each on 8 vCPUs (AMD EPYC 9755).", "single points in r²SCAN, then r²SCAN+rVV10, then PBEsol, with the search for lower states, in our DFT code, 6 runs (101 atoms): 628 to 1,123 s each on 8 vCPUs (AMD EPYC 9755).", "single points in HSE06, then DD-PBE0, with the search for lower states, in our DFT code, 6 runs (101 atoms): 45 to 65 s each on one H100.", "relaxations of the film with the guest taken out, in r²SCAN at the searches' cutoff, in our DFT code, 2 runs (100 atoms): 690 to 750 s each on 4 vCPUs (AMD EPYC 9755)."]}